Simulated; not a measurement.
{"formula": "Mg2Zn3SeS4", "space_group": "I-4m2", "property": "surface energy and band edges", "of": {"face": "(1 0 0)", "termination": "Mg2Zn3SeS4, with Mg2Zn3SeS4 at 1.96 Å beneath it as cut"}, "method": {"name": "r²SCAN on a slab, with HSE06 for the band edges that are marked so", "program": "dft", "known_error": "In our tests on ten faces, ionisation energies were on average 0.4 eV off in HSE06 and 0.8 in r²SCAN, and up to 1.1 and 1.7 too low (MgO), and seven faces' affinities 0.3 and 0.4 eV off on average, and up to 0.9 and 1.2; the surface energy is untested."}, "notes": ["The band edges are the crystal's own, and leave out the face's states in the gap.", "The cut breaks 5.5 Zn–S (2.35 to 2.36 Å), 1.8 Mg–S (2.44 Å) and 1.8 Mg–Se (2.53 Å) bonds per nm², for the two new faces together.", "The slab is bare and stoichiometric. A learned potential (PET-OMat) chose its cut and starting positions, from which r²SCAN relaxed it, with its middle held. A reconstruction may have been missed.", "The remaining notes are on the crystal's structure and ground state.", "The gap in r²SCAN is typically 20 to 30% too narrow, by our tests."], "structure": {"cell": {"a": 3.917, "c": 27.898}, "sites": [["Mg", "4e", 0, 0, 0.1925], ["Zn", "2a", 0, 0, 0], ["Zn", "4e", 0, 0, 0.4066], ["Se", "2c", 0, 0.5, 0.25], ["S", "4f", 0, 0.5, 0.0467], ["S", "4f", 0, 0.5, 0.6403]], "relaxed_in": "r²SCAN", "starting_structure": "a calculated one, made by putting other elements into a structure from the Materials Project or the Crystallography Open Database and relaxing it with the learned potential PET-OMat", "slab": {"atoms": 90, "thickness_A": 17.6, "surface_cell": {"a": 3.92, "b": 27.9, "gamma": 90.0}}}, "values": {"surface_energy_J_per_m2": 0.55, "ionisation_energy_eV": 6.45, "electron_affinity_eV": 3.49, "ionisation_energy_hse06_eV": 6.88, "electron_affinity_hse06_eV": 3.34, "gap_at_face_eV": 2.66, "filled_surface_states_above_valence_top_eV": 0.3, "tensile_surface_stress_averaged_over_directions_N_per_m": 0.2, "outer_atoms_move_out_from_slab_middle_A": {"Mg": -0.27, "S": {"least": 0.01, "greatest": 0.12}, "Zn": -0.51, "Se": 0.37}}, "ground_state": {"method": "r²SCAN", "program": "dft", "energy_above_hull_meV_per_atom": 41, "magnetic_order": "none"}, "run_times": {"this_property": ["The learned potential PET-OMat, first guess at the structure, which DFT may not use (10 atoms): 8 s on 4 vCPUs (AMD EPYC).", "The learned potential PET-OMat, screening and relaxations of candidate slabs, 4 runs (at most 128 atoms): from 32 s (1 face) to 6.3 min (14 faces) on 16 vCPUs, summing to 9.2 min.", "r²SCAN relaxation in a fixed cell (60 atoms, 3 k-points, cell with vacuum, 4 steps): 28 s on 16 vCPUs (AMD EPYC).", "r²SCAN single point (60 atoms, 8 k-points, cell with vacuum): 58 s on 16 vCPUs (AMD EPYC).", "r²SCAN single point, 3 runs (10 atoms): from 11 s (78 k-points) to 28 s (84 k-points) on 4 vCPUs, summing to 57 s.", "r²SCAN relaxation in a fixed cell, 4 runs (cell with vacuum): from 13 s (40 atoms, 9 k-points, 3 steps) to 82 s (90 atoms, 5 k-points, 5 steps) on 16 vCPUs (Intel Xeon), summing to 3.2 min.", "r²SCAN relaxation in a fixed cell (20 atoms, 9 k-points, cell with vacuum, 3 steps): 26 s on 4 vCPUs (Intel Xeon).", "r²SCAN single point, 11 runs: from 23 s (60 atoms, 3 k-points, cell with vacuum) to 2.3 min (50 atoms, 56 k-points, cell with vacuum) on 16 vCPUs, summing to 12 min.", "r²SCAN single point, 3 runs (20 atoms): from 21 s (32 k-points) to 34 s (16 k-points, cell with vacuum) on 4 vCPUs (Intel Xeon), summing to 87 s.", "r²SCAN single point with band energies, 3 runs (cell with vacuum): from 62 s (40 atoms, 16 k-points, bands at 28 k-points) to 3.5 min (90 atoms, 6 k-points, bands at 15 k-points) on 16 vCPUs (Intel Xeon), summing to 7.6 min.", "r²SCAN single point with band energies (10 atoms, 49 k-points, bands at 1 k-point): 12 s on 4 vCPUs (Intel Xeon).", "HSE06 single point with band energies (10 atoms, 49 k-points, bands at 2 k-points): 18 s on 16 vCPUs (Intel Xeon).", "HSE06 single point, 3 runs (cell with vacuum): from 32 s (20 atoms, 9 k-points) to 5.9 min (60 atoms, 4 k-points) on 16 vCPUs (Intel Xeon), summing to 9.2 min.", "Together these used 12 vCPU-hours.", "These runs were for 5 cuts of its faces together."]}}